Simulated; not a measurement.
{"formula": "Ba4BiBr3", "space_group": "Cmmm", "property": "Bader charges", "method": {"name": "r²SCAN+rVV10, with Bader's analysis of the density", "program": "our DFT code", "known_error": "In our tests on over 100 crystals, our DFT code's and VASP's mean charges of an element differed by 0.01 e in the median, and by about 0.3 e at most, in perchlorates, where our DFT code's match a calculation with all the electrons."}, "notes": ["A Bader charge is not an oxidation state: in a salt it's usually smaller, and in an alloy it also counts how the atoms share the space.", "Our own script averages the atoms' charges, and gives any maximum of the density on a bond between two like atoms of a non-metal or metalloid to those atoms.", "Electrons between the atoms, as in an electride, count as an atom's unless the density has a maximum there.", "The values leave out spin–orbit coupling."], "values": {"mean_charges_e": {"Ba": 1.22, "Bi": -1.89, "Br": -1.0}, "mean_basin_volumes_Å3": {"Ba": 31.7, "Bi": 58.6, "Br": 40.8}}, "structure": {"cell": {"a": 9.346, "b": 13.469, "c": 4.888}, "sites": [["Ba", "4g", 0.248, 0, 0], ["Ba", "4j", 0, 0.2489, 0.5], ["Bi", "2c", 0.5, 0, 0.5], ["Br", "2d", 0, 0, 0.5], ["Br", "4e", 0.25, 0.25, 0]], "relaxed_in": "r²SCAN+rVV10", "starting_structure": "a calculated one from the Alexandria database"}, "ground_state": {"method": "r²SCAN+rVV10", "program": "our DFT code", "energy_above_hull_meV_per_atom": 47, "magnetic_order": "none"}, "run_times": {"this_property": ["Our DFT code, r²SCAN+rVV10 single point with Bader charges (8 atoms, 288 k-points): 9 s on 16 vCPUs (AMD EPYC)."]}}